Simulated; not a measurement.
{"fragment": "NH3", "formula": "H3N", "covered_by": "cymene*, 1 in the cell, or 0.6 a nm²", "abbreviations": {"cymene": "p-cymene, C10H14"}, "face": "Ru(0001)", "about": "Part of a network of reactions for the thermal atomic layer deposition of Ru on itself. The slab was cut from the crystal at rev-vdW-DF2's lattice (a = 2.711, c = 4.276 Å), and is 6.4 Å thick, with its lowest 50% of atoms held. In rev-vdW-DF2's tests of this slab with Cl, CO and an adatom, a finer k-mesh than the energies' moved an energy of adsorption by up to 0.01 eV (0.5%), a wider cell (where the site was the same) by 0.01 eV (0.6%), and more held layers by 0.07 eV (3.3%), where the percentages are of those energies' mean size.", "method": "Plane-wave PAW DFT in our DFT code. rev-vdW-DF2 made the structures and vibrations, from starts that learned potentials proposed, and r²SCAN+rVV10, optB88-vdW and RPBE are single points on those structures. optB88-vdW is close kin to rev-vdW-DF2, so their agreement shows little. RPBE has no dispersion, so it binds large fragments too weakly, to the slab and to each other. A star marks what is adsorbed. Energies are electronic, with no zero-point energy unless they say so. PET-MAD ran with D3 dispersion. The slab is Ru100, with its lowest 50 atoms held, in a cell of 1.59 nm² by 25 Å, with a dipole correction. Its k-mesh is 2×2 shifted for structures and 3×3 shifted for energies, which are extrapolated from a Gaussian smearing of 0.2 eV. Each energy had a search for lower electronic states. rev-vdW-DF2's also tested for a magnet, and the other methods have spin only where it found one. In a bond or a structure the slab's atoms are marked (s) and the layer's (l), and z is from the slab's highest atom under the layer alone. Atoms count as bonded within 1.22 times the sum of their covalent radii plus 0.1 Å, and hollows of different stacking aren't told apart. Wavenumbers are with the slab held still, so by the reduced mass the stretch of a bond to one of its atoms is too low, by up to about half where that atom is much the lighter. The layer is held still too, so the stretch of a heavy atom's bond to one of its light atoms can be several times too low. The layer's copies are spectators, and whatever the equation names is added to them. Every structure has that same count, which stay whole on the slab but are arranged anew, and its energy is taken against the layer alone, as its own search arranged it, which needn't be the lowest way. What is added can squeeze the spectators into the rest of a small cell, which can cost more than on a wide face at this coverage. Only a metal atom that is added, bare or in a complex, may bond to spectators, and not if one of its ligands is their like. Any other bond to one counts as another species, and so as another step. Whether such a layer would form, or last at a process's temperature, isn't tested here.", "the_layer_alone_in_rev-vdW-DF2": {"copies_by_their_bonds": {"C to 1 Ru (×5); H to 1 Ru": 1}}, "known_errors": ["Against 9 binding energies of H, O and small molecules on Ru, Rh and Ir, derived from measurements, the mean absolute error was 0.33 eV (29% of the mean size) in rev-vdW-DF2, 0.49 (43%) in r²SCAN+rVV10, 0.33 (29%) in optB88-vdW and 0.29 (25%) in RPBE. In rev-vdW-DF2, all of them were too strong. RPBE's error is mostly that of NH₃ and two alkanes, which it binds too weakly or not at all. In rev-vdW-DF2, 7 differences between them of over 0.2 eV (0.61 on average) were 25% off, and 100% had the right sign. So rev-vdW-DF2 missed our pass mark (0.2 eV and 25%, with differences under 50% off and 85% right in sign). Trends between faces are barely tested. No measured case had a halogen, a precursor or a large ligand, or was on Mo or a compound.", "That check is of clean faces. Among spectators only two values were checked, water's binding among O on Ru and CO's barrier to burning among O on Rh (with 0.44 of a layer, against the measured 0.5), and the mean absolute error was 0.18 eV (20% of the mean size) in rev-vdW-DF2, 0.33 (37%) in r²SCAN+rVV10, 0.18 (21%) in optB88-vdW and 0.27 (30%) in RPBE. These are too few for a pass.", "A lower arrangement may exist. A fragment that is no step's reactant has seldom had such a start.", "Of 161 random states and tops on covered faces, a search twice as long from another seed found one lower by over 0.1 eV for 29 (18%), by 1.12 eV at most, and only a higher one for 25. It found one for 1 of the 2 that had none.", "In 14 random cases with no spin in the narrower cells, VASP's r²SCAN+rVV10 gave the saddles' heights over their two ends within 0.008 eV of this program's on average (1.0% of their mean size), and 0.04 eV at worst."], "search": "The learned potential PET-MAD relaxed 69 starts, and then 32 changes to the lowest. Another learned potential relaxed the lowest again. DFT relaxed 4 of the proposed structures.", "reaction": "NH3(g) → NH3*", "its_energy_eV": {"covered": {"rev-vdW-DF2": -1.03, "r²SCAN+rVV10": -1.13, "optB88-vdW": -1.02, "RPBE": -0.48, "range": "0.65 eV, 71% of their mean size (0.11 eV without RPBE)", "signs": "agree"}, "clean": {"rev-vdW-DF2": -1.19, "r²SCAN+rVV10": -1.3, "optB88-vdW": -1.17, "RPBE": -0.64}}, "rise_from_the_clean_face_eV": {"rev-vdW-DF2": 0.16, "r²SCAN+rVV10": 0.17, "optB88-vdW": 0.15, "RPBE": 0.16, "range": "0.02 eV, 13% of their mean size (0.02 eV without RPBE)", "signs": "agree"}, "in_rev-vdW-DF2": {"bonded": "N to 1 Ru", "bonded_on_the_clean_face": "N to 1 Ru", "bonds_to_the_slab_Å": {"N1–Ru(s)": [2.2]}, "own_bonds_Å": {"N1–H2": 1.02, "N1–H3": 1.02, "N1–H4": 1.02}, "bader_charge_e": 0.11, "bader_charges_e": {"N1": -1.02, "H2": 0.38, "H3": 0.37, "H4": 0.38}, "work_function_eV": {"the_layer_alone": 4.25, "with_it": 3.87}, "wavenumbers_cm-1": "86 114 119 343 573 584 1119 1568 1570 3294 3422 3423", "to_the_nearest_spectators_Å": ["H3–H(l) 3.76"], "structure_Å": "N1 0.00 0.00 2.19; H2 -0.06 0.96 2.54; H3 -0.80 -0.53 2.54; H4 0.86 -0.43 2.55; Ru(s) 0.00 0.00 -0.01; H(l) -2.55 -3.86 2.53"}, "notes": ["Some of the clean face's values are from a cell of another width."], "run_times": ["a search for a fragment's layers with the learned potential PET-MAD (244 atoms): 3,726 s on 16 vCPUs (AMD EPYC).", "anneals by molecular dynamics, and relaxations with a learned potential, and not DFT (124 atoms): 136 s on one shared H100.", "relaxations with a learned potential, and not DFT, 2 runs (124 to 128 atoms): 2 s each on one shared H100.", "rev-vdW-DF2 relaxation of a slab in our DFT code, 9 runs (124 to 128 atoms): 252 to 610 s each on 16 vCPUs (AMD EPYC, Intel Xeon).", "a run of our DFT code that needed more memory (124 atoms): 637 s on 16 vCPUs (AMD EPYC).", "rev-vdW-DF2 single point on a slab in our DFT code, with a search for lower electronic states (124 atoms): 344 s on 32 vCPUs (AMD EPYC).", "a search for a fragment's poses with the learned potential PET-MAD (104 atoms): 155 s on 16 vCPUs (Intel Xeon).", "a search for a fragment's poses among spectators with the learned potential PET-MAD (128 atoms): 452 s on 16 vCPUs (AMD EPYC).", "r²SCAN+rVV10 single point on a slab in our DFT code, with a search for lower electronic states, 2 runs (124 to 128 atoms): 345 to 471 s each on 16 vCPUs (AMD EPYC).", "optB88-vdW single point on a slab in our DFT code, with a search for lower electronic states, 2 runs (124 to 128 atoms): 95 to 266 s each on 16 vCPUs (AMD EPYC, Intel Xeon).", "RPBE single point on a slab in our DFT code, with a search for lower electronic states, 2 runs (124 to 128 atoms): 77 to 87 s each on 16 vCPUs (AMD EPYC).", "rev-vdW-DF2 single point on a slab in our DFT code, with a search for lower electronic states, 2 runs (124 to 128 atoms): 85 to 1,029 s each on 16 vCPUs (AMD EPYC).", "rev-vdW-DF2 force constants of an adsorbate by finite differences in our DFT code (128 atoms): 1,640 s on 16 vCPUs (AMD EPYC)."]}